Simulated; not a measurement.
{"step": "SiF3* → SiF2* + F*", "face": "Pt(111)", "about": "Part of a network of reactions for the thermal atomic layer deposition of Pt on itself. The slab was cut from the crystal at rev-vdW-DF2's lattice (a = 3.954 Å), and is 6.8 Å thick, with its lowest 50% of atoms held. In rev-vdW-DF2's tests of this slab with Cl, CO and an adatom, a finer k-mesh than the energies' moved an energy of adsorption by up to 0.02 eV (1.5%), a wider cell (where the site was the same) by 0.03 eV (1.7%), and more held layers by 0.04 eV (2.7%), where the percentages are of those energies' mean size.", "method": "Plane-wave PAW DFT in our DFT code. rev-vdW-DF2 made the structures and vibrations, from starts that learned potentials proposed, and r²SCAN+rVV10, optB88-vdW and RPBE are single points on those structures. optB88-vdW is close kin to rev-vdW-DF2, so their agreement shows little, and RPBE has no dispersion, so it binds large fragments too weakly. A star marks what is adsorbed. Each fragment is alone in its cell on a clean face, where a film that grows is crowded and rough. Energies are electronic, with no zero-point energy unless they say so. The slab is Pt76, with its lowest 38 atoms held, in a cell of 1.29 nm² by 22.5 Å, with a dipole correction. Its k-mesh is 2×2 shifted for structures and 3×3 shifted for energies, which are extrapolated from a Gaussian smearing of 0.2 eV. Each energy had a search for lower electronic states. rev-vdW-DF2's also tested for a magnet, and the other methods have spin only where it found one. Wavenumbers are with the slab held still, so by the reduced mass the stretch of a bond to one of its atoms is too low, by up to about half where that atom is much the lighter. Reactants and products are each at their lowest found, and apart, from runs that aren't among those timed here. Atoms count as bonded within 1.22 times the sum of their covalent radii plus 0.1 Å, and hollows of different stacking aren't told apart.", "search": "The learned potential PET-MAD began 18 scans and 40 guesses with the bonds half made, and refined the lowest, which it also tried at 24 other places. Another learned potential climbed from 32 copies of the lowest tops. DFT tried 4 of the lowest paths, and a lower one may exist. Moves between sites and conformers are taken to be faster than the step. One calculator jumped between all these structures, which is the likely cause of any warning on its trajectory's energy.", "known_errors": ["Against 15 barriers of small molecules on Ru, Rh, Ir and NiAl, derived from measurements (three are those of functionals that match molecular beams, one of them RPBE), the mean absolute error was 0.41 eV (46% of the mean size) in rev-vdW-DF2, 0.50 (55%) in r²SCAN+rVV10, 0.35 (39%) in optB88-vdW and 0.16 (18%) in RPBE. On average rev-vdW-DF2 put the 7 from the gas 0.56 eV (77%) too low, the 5 splittings on the surface 0.29 eV (31%) too low and the 3 recombinations 0.28 eV (22%) too high. In rev-vdW-DF2, 29 differences between them of over 0.2 eV (0.87 on average) were 58% off, and 86% had the right sign. So rev-vdW-DF2 missed our pass mark (0.2 eV and 25%, with differences under 50% off and 85% right in sign). RPBE met it. Trends between faces are barely tested. No measured case had a halogen, a precursor or a large ligand, or was on Mo or a silicide.", "A random 162 steps were searched again on PET-MAD alone, about three times as hard and from another seed. In rev-vdW-DF2 its top was over 0.1 eV lower (about 14% of a typical barrier) in 24, and that much higher in 11. Only 10 of the lower ones were converged saddles that lead to the products, and those were at most 0.5 eV lower.", "As a test of the program alone, VASP made r²SCAN+rVV10 single points on the same structures for 1099 steps of smaller fragments without spin. Its barriers differed from our DFT code's by a mean 0.004 eV (0.6% of their mean size), and by at most 0.03."], "outcome": "The top is a saddle that was converged on DFT's forces, with a negative curvature along its mode. DFT relaxations from its two sides gave the structures before and after it. Those could stop at 0.05 eV/Å, so either may be a shelf and no true minimum.", "top_above_the_reactants_eV": {"rev-vdW-DF2": 1.73, "r²SCAN+rVV10": 1.76, "optB88-vdW": 1.8, "RPBE": 1.87, "range": "0.14 eV, 8% of their mean size (0.07 eV without RPBE)"}, "reaction_energy_eV": {"rev-vdW-DF2": 1.52, "r²SCAN+rVV10": 1.5, "optB88-vdW": 1.6, "RPBE": 1.6, "range": "0.10 eV, 6% of their mean size (0.10 eV without RPBE)", "signs": "agree"}, "rates": {"about": "By transition-state theory, at kT/h over the highest in free energy of the top and the two sides, with no tunnelling, diffusion or count of equivalent paths. Where two fragments meet, a constant is per site, and is to be multiplied by both coverages. The adsorbate's atoms vibrate harmonically on a rigid slab, with imaginary modes and those under 50 cm⁻¹ raised to that, which understates the entropy of what is loosely bound.", "°C": [200, 300, 400], "forward": {"rev-vdW-DF2_zero_point_change_to_the_top_eV": -0.05, "rev-vdW-DF2_prefactor_over_the_top_at_300_°C_per_s": "3.2e+12", "log10_rate_constant_per_s": {"rev-vdW-DF2": [-5.5, -2.3, -0.1], "r²SCAN+rVV10": [-5.8, -2.5, -0.2], "optB88-vdW": [-6.2, -2.9, -0.6], "RPBE": [-6.9, -3.5, -1.1], "range": [1.4, 1.2, 1.0], "range_without_RPBE": [0.7, 0.6, 0.5]}}, "backward": {"rev-vdW-DF2_zero_point_change_to_the_top_eV": -0.01, "rev-vdW-DF2_prefactor_over_the_top_at_300_°C_per_s": "2.1e+12", "log10_rate_constant_per_s": {"rev-vdW-DF2": [10.2, 10.6, 10.9], "r²SCAN+rVV10": [9.7, 10.2, 10.5], "optB88-vdW": [10.3, 10.7, 10.9], "RPBE": [9.6, 10.1, 10.5], "range": [0.7, 0.6, 0.4], "range_without_RPBE": [0.6, 0.5, 0.4]}}}, "in_rev-vdW-DF2": {"apart": {"SiF3*": "Si to 1 Pt", "F*": "F to 1 Pt", "SiF2*": "Si to 2 Pt"}, "along_the_path": {"before": {"eV_against_the_top_on_the_structures_mesh": -1.74, "parting_Si2–F3_Å": 1.6, "bonded": "Si to 1 Pt"}, "top": {"eV_against_the_top_on_the_structures_mesh": 0.0, "parting_Si2–F3_Å": 2.64, "bonded": "Si to 3 Pt; F to 1 Pt"}, "after": {"eV_against_the_top_on_the_structures_mesh": -0.19, "parting_Si2–F3_Å": 3.81, "bonded": "Si to 2 Pt; F to 1 Pt"}}, "at_the_top": {"bonds_to_the_slab_Å": {"Si2–Pt(s)": [2.36, 2.39, 2.66], "F3–Pt(s)": [2.04]}, "own_bonds_Å": {"F1–Si2": 1.6, "Si2–F4": 1.6}, "bader_charge_e": 0.24, "bader_charges_e": {"F1": -0.83, "Si2": 2.48, "F3": -0.59, "F4": -0.83}, "work_function_eV": {"clean": 5.95, "with_it": 6.45}, "d_band_centre_of_the_bonded_atoms_when_clean_eV": -2.18, "largest_move_of_a_slab_atom_Å": 0.19, "wavenumbers_cm-1": "118i 70 92 108 129 133 214 225 373 416 834 862", "structure_Å": "F1 0.00 0.00 2.84; Si2 -0.92 -0.91 1.90; F3 -2.37 1.30 2.03; F4 -1.69 -1.79 2.99; Pt(s) 0.24 -2.10 0.19; Pt(s) -2.35 -1.00 0.02; Pt(s) -0.05 0.70 -0.03; Pt(s) -2.69 1.82 0.09"}}, "run_times": ["a search for a fragment's poses with the learned potential PET-MAD (80 atoms): 612 s on 16 vCPUs (Intel Xeon).", "a search for a step's saddles with the learned potential PET-MAD (80 atoms): 569 s on 16 vCPUs (AMD EPYC).", "rev-vdW-DF2 search for a saddle and its ends in our DFT code, with the learned potential PET-MAD choosing the steps, 2 runs (80 atoms): 1,088 to 1,662 s each on 16 vCPUs (Intel Xeon).", "rev-vdW-DF2 relaxation of a slab in our DFT code (76 atoms): 85 s on 16 vCPUs (Intel Xeon).", "rev-vdW-DF2 single point on a slab in our DFT code, with a search for lower electronic states, 3 runs (76 to 80 atoms): 46 to 775 s each on 16 vCPUs (AMD EPYC, Intel Xeon).", "r²SCAN+rVV10 single point on a slab in our DFT code, with a search for lower electronic states, 2 runs (76 to 80 atoms): 208 to 234 s each on 16 vCPUs (AMD EPYC).", "optB88-vdW single point on a slab in our DFT code, with a search for lower electronic states, 2 runs (76 to 80 atoms): 71 to 76 s each on 16 vCPUs (AMD EPYC).", "RPBE single point on a slab in our DFT code, with a search for lower electronic states, 2 runs (76 to 80 atoms): 52 to 78 s each on 16 vCPUs (AMD EPYC).", "searches for saddles and their ends with a learned potential, and not DFT (80 atoms): 17 s on one shared H100.", "rev-vdW-DF2 force constants of an adsorbate by finite differences in our DFT code (80 atoms): 596 s on 16 vCPUs (AMD EPYC)."]}